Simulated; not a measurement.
{"formula": "LuBiO4", "space_group": "I4_1/a", "property": "band gap under pressure", "method": {"name": "r²SCAN, from cells of slightly less and more volume with the shape and atoms relaxed, at 0 K", "program": "dft", "known_error": "In our tests of r²SCAN on nine mostly stiff crystals without moments, the gap's dE/d ln V was on average 1.0 eV from the measured one and its dE/dP 7 meV per GPa, though a soft crystal's error per GPa can be many times that."}, "notes": ["The slopes leave out spin–orbit coupling, which can change them.", "The remaining notes are on the crystal's structure and ground state.", "The gap in r²SCAN is typically 20 to 30% too narrow, by our tests."], "caution": "Some of these results are doubtful; see the notes after them.", "structure": {"origin_choice": 2, "cell": {"a": 5.263, "c": 11.012}, "sites": [["Lu", "4a", 0, 0.25, 0.125], ["Bi", "4b", 0, 0.25, 0.625], ["O", "16f", 0.2045, -0.01, 0.7208]], "relaxed_in": "r²SCAN", "starting_structure": "a guess, made by putting other elements into a known structure and scaling its cell"}, "values": {"gap_slope_with_pressure_meV_per_GPa": null, "gap_slope_with_log_volume_eV": null, "least_direct_gap_slope_with_log_volume_eV": null, "hydrostatic_bulk_modulus_GPa": 143}, "ground_state": {"method": "r²SCAN", "program": "dft", "energy_above_hull_meV_per_atom": 7, "band_gap_eV": 1.15, "band_gap_with_spin_orbit_eV": 1.09, "magnetic_order": "none"}, "notes_on_the_results": {"notes": ["With 2% less and more volume (steps of 0.02 in ln V), and the shape and atoms relaxed, the pressure changes by +3.00 and −2.74 GPa, which is a bulk modulus of 143 GPa. Each 1% of volume changes a by 0.27% and c by 0.46%.", "The r²SCAN gap changes by −6 meV when squeezed and by −6 meV when stretched. Those make no single slope. The squeezed side alone gives a dE/d ln V of 0.32 eV and the stretched side −0.30, and neither counts as a result.", "The least direct gap changes by −34 meV when squeezed and by −6 meV when stretched. Those make no single slope. The squeezed side alone gives a dE/d ln V of 1.68 eV and the stretched side −0.32, and neither counts as a result.", "In this method a strain lowers the structure's energy, so it is mechanically unstable, and these results are for it with its symmetry kept.", "The remaining notes are on the crystal's structure and ground state.", "The crystal's relaxation moved far from the starting structure.", "The crystal lies 7 meV per atom above another structure of this formula, one built by analogy with a form of LuNbO₄, in space group P2/c."]}, "run_times": {"this_property": ["r²SCAN relaxation in a fixed cell, 5 runs (12 atoms, 245 k-points): from 8 s (1 step) to 13 s (4 steps) on 16 vCPUs (AMD EPYC), summing to 51 s.", "r²SCAN single point with band energies, 3 runs (12 atoms, 75 k-points, bands at 26 k-points): 10 to 12 s each on 4 vCPUs (AMD EPYC), summing to 34 s.", "Together these used 16 vCPU-minutes."]}}